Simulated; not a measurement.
{"formula": "Fe7Co", "space_group": "I4/mmm", "property": "pair of antisites", "of": {"defect": "Co and Fe on each other's sites", "charge": 0}, "method": {"name": "r²SCAN supercell, relaxed in a fixed cell", "program": "dft", "known_error": "It wasn't checked against measurement; in our tests larger cells changed it by up to 0.52 eV, and may change it by more where the two atoms aren't neighbours or leave their sites."}, "notes": ["Two nearby atoms of unlike elements, from among Co and Fe, were exchanged in a ferromagnetic supercell of 72 atoms that repeats every 10.3 Å, and all atoms were relaxed in the fixed cell.", "An element's sites are numbered in the order in which the structure lists them.", "The remaining notes are on the crystal's structure and ground state.", "r²SCAN puts the magnetic metals Cr, Fe and Co too low in energy beside many of their compounds, so one that has been made can seem unstable, most of all where that element is among its competing phases.", "r²SCAN can give a metal moments that are too large, or that the real one lacks, and can choose the wrong order."], "values": {"energy_to_exchange_two_nearby_atoms_eV": -0.06}, "structure": {"cell": {"a": 4.028, "c": 11.426}, "sites": [["Fe", "2a", 0, 0, 0], ["Fe", "4e", 0, 0, 0.248], ["Fe", "8g", 0, 0.5, 0.123], ["Co", "2b", 0, 0, 0.5]], "relaxed_in": "r²SCAN", "starting_structure": "a calculated one from the Alexandria database"}, "ground_state": {"method": "r²SCAN", "program": "dft", "energy_above_hull_meV_per_atom": 5, "magnetic_order": "ferromagnetic"}, "notes_on_the_results": {"notes": ["The cheapest pair is Co–Fe1 (2.85 Å), whose exchange takes −0.06 eV. Since that is below zero, the crystal is lower with some atoms exchanged than in this order.", "The mean distance to the atoms that were nearest to each site goes from 2.46 to 2.47 Å with Fe on Co's site (8 Fe) and from 2.46 to 2.44 Å with Co on Fe1's site (8 Fe).", "The exchanged atoms' moments: Fe +2.8 μB, against +2.7 on its own site; Co +1.9 μB, against +1.9 on its own site. Each is counted in a sphere whose size follows the atom's shortest bond, so part of a change can come from that. It changes the crystal's net moment by +0.13 μB.", "A learned potential (PET-OMat) gave DFT its first guesses, and found no other low minimum by pushing the atoms around this pair, leaving aside any in which it goes back. Also relaxed: Co–Fe2 (2.88 Å), 0.11 eV higher; Co–Fe3 (2.46 Å), 0.13 eV higher."]}, "run_times": {"this_property": ["The learned potential PET-OMat, relaxations of a supercell with an antisite pair (72 atoms, 3 defect positions): 28 s on 16 vCPUs (AMD EPYC).", "r²SCAN relaxation in a fixed cell, 4 runs (72 atoms, 3×3×3 k-mesh, spin-polarised, 4 steps): 98 s to 2.4 min each on 16 vCPUs (AMD EPYC), summing to 8.5 min.", "r²SCAN single point, 10 runs (spin-polarised): from 15 s (8 atoms, 1,728 k-points) to 8.2 min (72 atoms, 192 k-points) on 16 vCPUs (AMD EPYC), summing to 34 min.", "r²SCAN single point (8 atoms, 243 k-points, spin-polarised): 11 s on 4 vCPUs (AMD EPYC).", "Together these used 11 vCPU-hours.", "Its runs, timed or not, include those on the perfect crystal."]}}